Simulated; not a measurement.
{"formula": "TlBiTe2", "space_group": "R-3m", "property": "an insulator's optical gap, which is its quasiparticle gap less the exciton's binding", "method": {"name": "G₀W₀ with the Wannier–Mott model, starting from the crystal as relaxed in r²SCAN+rVV10", "program": "dft", "as_run": ["Optical gap by G₀W₀, with the Wannier–Mott model in place of the Bethe–Salpeter equation, in the DFT code, from r²SCAN's states on its structure from r²SCAN+rVV10. Spin–orbit coupling, phonons and the ions' screening are left out."], "by_quantity": ["optical gap: G₀W₀ and the Wannier–Mott model, for the lowest exciton, which may be dark or indirect; with the binding by the Wannier–Mott model"], "in_general": "The lowest singlet exciton's binding energy is taken off G₀W₀'s gap from r²SCAN, which copper can make 1 eV too low. Spin–orbit coupling, phonons and the ions' screening are left out. The result missed 45 measured optical gaps above 3 eV by 0.4 eV on average, against HSE06's 0.8. It was 0.3 eV too high in d⁰ and f⁰ oxides under 5 eV, probably partly because our basis is incomplete, and averaged 0.3 too low above 5 eV. The DFT code calculates the quasiparticle levels and solves the equation. Our own scripts extrapolate both in k-points and basis, subtract the binding from the gap, and use the Wannier–Mott formula for an exciton that is too wide.", "caveats": ["No parameter was fitted to measurement, but r²SCAN is G₀W₀'s usual start here because it came nearest to measured gaps in tests, which may have included this crystal."]}, "notes": ["Optical gap by G₀W₀, with the Wannier–Mott model in place of the Bethe–Salpeter equation, in the DFT code, from r²SCAN's states on its structure from r²SCAN+rVV10. Spin–orbit coupling, phonons and the ions' screening are left out."], "caution": "Some of these results are doubtful; see the notes after them.", "values": {"optical_gap_by_G₀W₀_and_the_Wannier–Mott_model_in_eV": "0.78 (with the binding by the Wannier–Mott model)", "energy_of_the_lowest_direct_exciton_by_G₀W₀_and_the_Wannier–Mott_model_in_eV": 0.78, "excess_of_the_least_direct_gap_over_the_band_gap_by_G₀W₀_before_the_exciton_in_eV": 0, "binding_energy_of_the_exciton_that_the_optical_gap_counts_in_eV": "0.0 (by the Wannier–Mott model)", "band_gap_by_G₀W₀_before_the_exciton_in_eV": 0.78, "is_found_to_have_a_dark_or_weak_lowest_exciton_with_no_bright_line_within_0.4_eV_(counted_as_no_if_its_brightness_isn't_calculated)": false}, "structure": {"cell": {"a": 4.522, "c": 23.504}, "sites": [["Tl", "3a", 0, 0, 0], ["Bi", "3b", 0, 0, 0.5], ["Te", "6c", 0, 0, 0.242]], "relaxed_in": "r²SCAN+rVV10", "starting_structure": "a calculated one from the Materials Project"}, "notes_on_the_results": {"notes": ["Band gap by G₀W₀: 0.78 eV, direct, at Γ. Other k-points, in another valley or along a flat band, lie so near an edge in energy that whether the gap is direct is too close to tell. Taken at face value, the valence band is 0.04 eV lower at a point near k = (0.13, 0, 1.15) than at Γ. Here k is in the reciprocal axes of the conventional cell.", "The bands' curvature at r²SCAN's least direct gap suggests an exciton with a radius of 195 Å, too wide for the equation's k-meshes, so the equation wasn't tried. The Wannier–Mott model stands in, with r²SCAN's masses and an electronic permittivity of 23.37 by perturbation theory. It gives a binding energy of 0.00 eV. The exciton's brightness isn't calculated.", "Optical gap: 0.78 eV, with a numerical error of about 0.06 eV.", "Spin–orbit coupling on Bi, Te and Tl can narrow the gap by tenths of an eV or more where their p or d states form a band edge, above all a degenerate one. It leaves r²SCAN with a least direct gap of 0.24 eV, too narrow to rule out an inversion of the bands, so its effect isn't estimated."], "on_the_method": {"caveats": ["The bands' curvature at r²SCAN's least direct gap suggests an exciton with a radius of 195 Å, too wide for the equation's k-meshes, so the equation wasn't tried. The Wannier–Mott model stands in, with r²SCAN's masses and an electronic permittivity of 23.37 by perturbation theory. It gives a binding energy of 0.00 eV.", "Spin–orbit coupling on Bi, Te and Tl can narrow the gap by tenths of an eV or more where their p or d states form a band edge, above all a degenerate one. It leaves r²SCAN with a least direct gap of 0.24 eV, too narrow to rule out an inversion of the bands, so its effect isn't estimated."], "uncertainty_of_the_calculation": {"optical gap": "0.06 eV"}}}, "run_times": {"this_calculation": ["G₀W₀@r²SCAN quasiparticle energies with their ground state, 5 runs (4 atoms): from 10 s (4 k-points, 345 bands, 100 eV screening cutoff) to 47 s (4 k-points, 1,359 bands, 260 eV screening cutoff) on 4 vCPUs (AMD EPYC), summing to 1.9 min.", "G₀W₀@r²SCAN quasiparticle energies with their ground state (4 atoms, 108 k-points, 345 bands, 100 eV screening cutoff): 10 s on 16 vCPUs (AMD EPYC).", "r²SCAN+rVV10 single point with band energies (4 atoms, 196 k-points, bands at 21 k-points): 9 s on 4 vCPUs (AMD EPYC).", "r²SCAN single point, 2 runs (4 atoms): 7 s (64 k-points) and 10 s (256 k-points) on 4 vCPUs (AMD EPYC).", "r²SCAN single point with band energies, 6 runs (4 atoms): from 5 s (196 k-points, bands at 11 k-points) to 15 s (196 k-points, bands at 98 k-points) on 4 vCPUs (AMD EPYC), summing to 44 s.", "r²SCAN DFPT permittivity and Born charges with their ground state (4 atoms, 578 k-points, 5,184-point k-mesh for the field's response in a reduced basis, 10,368-point k-mesh for the sum of the electric susceptibility): 4.6 min on 16 vCPUs (AMD EPYC).", "r²SCAN+SOC single point with band energies (4 atoms, 108 k-points, with a search for the band edges over many further k-points): 28 s on 16 vCPUs (AMD EPYC).", "r²SCAN+SOC single point with band energies (4 atoms, 108 k-points, bands at 7 k-points): 8 s on 4 vCPUs (AMD EPYC).", "Together these used 96 vCPU-minutes."]}}